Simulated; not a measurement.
{"formula": "K2SO4", "space_group": "Pnma", "property": "the electronic and static permittivities, Born charges and optical vibrations at Γ", "method": {"name": "the dielectric response, starting from the crystal as relaxed in B3LYP", "program": "our DFT code", "run_in": "B3LYP", "as_run": ["Our DFT code calculated the response to a field and the vibrations at Γ by perturbation theory in B3LYP, for the relaxed crystal. The force constants come from a coarser k-mesh than usual, and are corrected by the change that r²SCAN shows between the two."], "by_quantity": ["birefringence: B3LYP, of the electrons alone, at long wavelengths; in size", "refractive index: B3LYP, of the electrons alone, at long wavelengths"], "in_general": "Perturbation theory gives the electronic permittivity and, except in most magnets, the Born charges. Where it can't take the ground state's functional, another stands in. Harmonic vibrations give the ions' part. Against measurements, r²SCAN's electronic permittivity was typically 5% off (HSE06's 2%), at worst 31% high or 66% low, and the top frequency 3%. Across 120 crystals, r²SCAN's static permittivity was typically 4% off below 20, and 21% above. Our DFT code gives the electrons' response and force constants. A repeat uses VASP. Our own scripts take slopes where runs give only forces or Berry phases, impose symmetry and sum rules, find the modes, and apply Gonze and Lee's formulas."}, "notes": ["Our DFT code calculated the response to a field and the vibrations at Γ by perturbation theory in B3LYP, for the relaxed crystal. The force constants come from a coarser k-mesh than usual, and are corrected by the change that r²SCAN shows between the two."], "caution": "Some of these results are doubtful; see the notes after them.", "structure": {"cell": {"a": 7.567, "b": 5.895, "c": 10.24}, "sites": [["K", "4c", 0.0008, 0.25, 0.2056], ["K", "4c", 0.3233, 0.25, 0.9184], ["S", "4c", 0.2723, 0.25, 0.5829], ["O", "4c", 0.1928, 0.25, 0.4497], ["O", "4c", 0.4668, 0.25, 0.5739], ["O", "8d", 0.2116, 0.0441, 0.6538]], "relaxed_in": "B3LYP", "starting_structure": "a measured one from the Crystallography Open Database"}, "values": {"electronic_permittivity": 2.17, "static_permittivity": 7.4, "refractive_index": 1.475, "birefringence": 0.004, "lowest_optical_vibration_at_Γ_in_cm⁻¹": -19, "highest_vibration_at_Γ_without_the_longitudinal_shift_in_cm⁻¹": 1160, "highest_vibration_at_Γ_with_the_longitudinal_shift_in_cm⁻¹": 1185}, "notes_on_the_results": {"notes": ["Electronic permittivity ε∞, with the ions held: 2.18 along a, 2.17 along b and 2.17 along c, with a mean of 2.17. Well below the gap and above the vibrations, the mean gives a refractive index of 1.475, and the birefringence is 0.004.", "Born charges in e, as means over directions: K1 +1.23, K2 +1.19, S +3.25, O1 −1.43 (principal values −2.15, −1.07 and −1.07), O2 −1.39 (principal values −2.19, −1.00 and −0.97), O3 −1.43 (principal values −2.20, −1.05 and −1.04).", "Static permittivity, with the ions free and the cell held: 5.95 along a, 8.68 along b and 7.59 along c, with a mean of 7.41. Of the 5.23 that the ions add to the mean, 1.02 comes from the vibration at 113 cm⁻¹ (kinetic energy 67% K and 24% O), 0.83 from that at 104 cm⁻¹ (70% K and 22% O) and 0.81 from that at 140 cm⁻¹ (57% K, 30% O and 13% S). No mean frequency of the polar vibrations is given, since the lowest vibration came out imaginary.", "Optical vibrations at Γ, without the longitudinal shift, run from 19i to 1160 cm⁻¹, and number 81. The lowest one's kinetic energy is 69% O and 23% K, and the highest one's 54% O and 46% S. With the field that a long polar wave brings, the highest frequency in any direction is 1185 cm⁻¹.", "The lowest frequency is too near zero to tell whether the crystal would distort, since for such a vibration a real one under 29 cm⁻¹ can't be told from an imaginary one.", "By site, the lowest vibration's kinetic energy is 44% O2, 24% O3, 12% K1 and 11% K2."], "on_the_method": {"caveats": ["No mean frequency of the polar vibrations is given, since the lowest vibration came out imaginary.", "The lowest frequency is too near zero to tell whether the crystal would distort, since for such a vibration a real one under 29 cm⁻¹ can't be told from an imaginary one."]}}, "run_times": {"this_calculation": ["Our DFT code, B3LYP DFPT Γ-point phonons with their ground state (28 atoms, 12 k-points): 18 min on 32 vCPUs (AMD EPYC).", "Our DFT code, r²SCAN DFPT Γ-point phonons with their ground state, 2 runs (28 atoms): 4.6 min (12 k-points) and 6.4 min (24 k-points) on 16 vCPUs.", "Our DFT code, B3LYP single point (28 atoms, 8 k-points): 39 s on 16 vCPUs (AMD EPYC).", "Our DFT code, B3LYP DFPT permittivity and Born charges with their ground state (28 atoms, 8 k-points): 8.9 min on 16 vCPUs (AMD EPYC).", "Together these used 15 vCPU-hours."]}}